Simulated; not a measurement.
{"formula": "Sc2Co3Ru", "space_group": "P6_3/mmc", "property": "Mössbauer parameters", "of": {"nucleus": "99Ru"}, "method": {"name": "r²SCAN", "program": "dft", "known_error": "In our tests its isomer shifts missed 11 measured ones by 0.06 mm/s on average, of a range of 1.9."}, "notes": ["The parameters are for atoms at rest. Velocities are for the γ ray of 89.4 keV. The coupling is eQVzz, for the excited level's tabulated quadrupole moment Q of +231 mb (Stone, IAEA, INDC(NDS)-0833, 2021).", "The hyperfine field rests on the calculated magnetic order, leaves out its orbital and dipolar parts, which can be as large, and isn't given as a value. In our tests on two oxides, with parallel spins, it was 0.9 and 2.9 times the measured one.", "The isomer shift is against Ru metal, from the density at the nucleus by a straight line that is fitted to the measured shifts of 11 sites. Four of those are complex ions, which we calculated in salts of our own choice. We haven't compared this nucleus's calculated couplings with measured ones.", "The gradients are those of the magnetic state, whose order, uneven filling of the orbitals or slight distortion can give a site a gradient or an asymmetry that the structure's symmetry forbids.", "The remaining notes are on the crystal's structure and ground state.", "r²SCAN puts the magnetic metals Cr, Fe and Co too low in energy beside many of their compounds, so one that has been made can seem unstable, most of all where that element is among its competing phases.", "r²SCAN can give a metal moments that are too large, or that the real one lacks, and can choose the wrong order."], "structure": {"cell": {"a": 4.848, "c": 8.453}, "sites": [["Sc", "4f", "1/3", "2/3", 0.0654], ["Co", "6h", 0.8298, 0.6596, 0.25], ["Ru", "2a", 0, 0, 0]], "relaxed_in": "r²SCAN", "starting_structure": "a calculated one from the Open Quantum Materials Database"}, "values": {"sites": {"Ru": {"isomer_shift_mm_per_s": 0.14, "quadrupole_coupling_mm_per_s": -0.5, "Vzz_1e21_V_per_m2": -6.42, "asymmetry": 0, "Vzz_axis": "along c", "contact_hyperfine_field_T": null}}}, "ground_state": {"method": "r²SCAN", "program": "dft", "energy_above_hull_meV_per_atom": 6, "magnetic_order": "ferromagnetic"}, "notes_on_the_results": {"notes": ["At Ru the calculation gives a contact hyperfine field of −32.3 T, counted as positive along the crystal's net spin moment.", "By Löwdin's projections, Ru's d orbitals hold 7.58 electrons, and dxy + dx²−y² − (dxz + dyz)/2 − dz² is +0.15, with z along the axis of Vzz. These counts move charge from anions to cations, so they compare only between sites with like neighbours, and to about 0.03 electron. A positive imbalance makes Vzz more positive, but uneven p orbitals, which aren't counted, often outweigh it."]}, "run_times": {"this_property": ["r²SCAN single point with electric field gradients, 2 runs (12 atoms, spin-polarised): 27 s (600 k-points) and 38 s (1,352 k-points) on 16 vCPUs (AMD EPYC).", "r²SCAN single point (12 atoms, 600 k-points, spin-polarised): 41 s on 16 vCPUs (AMD EPYC).", "Together these used 28 vCPU-minutes."]}}